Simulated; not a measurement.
{"formula": "ScZr5", "space_group": "Cmmm", "property": "plasma frequency and Fermi velocity", "method": {"name": "r²SCAN", "program": "The DFT code and BoltzTraP2 26.3.1", "known_error": "In our tests on 28 metals, its plasma frequencies missed the measured ones by 13% in the median and were mostly too high, most of all in the magnets Fe and FeSn, at 1.7 and 2.6 times the measured."}, "notes": ["BoltzTraP2 interpolated the bands from 638 irreducible k-points. The sums over the Fermi surface are at 300 K, without spin–orbit coupling. The plasma frequency is Drude's, unscreened. All electrons are taken to have one mean free path λ, which isn't calculated. Correlations that make electrons heavier are left out."], "structure": {"cell": {"a": 4.531, "b": 13.693, "c": 4.525}, "sites": [["Sc", "2a", 0, 0, 0], ["Zr", "2c", 0.5, 0, 0.5], ["Zr", "4i", 0, 0.332, 0], ["Zr", "4j", 0, 0.167, 0.5]], "relaxed_in": "r²SCAN", "starting_structure": "a calculated one from the Alexandria database"}, "values": {"plasma_frequency_eV": 4.37, "rms_fermi_velocity_1e5_m_per_s": 3.4, "resistivity_times_mean_free_path_1e-16_ohm_m2": 9.64, "lowest_plasma_frequency_eV": 4.28, "highest_plasma_frequency_eV": 4.45, "resistivity_times_mean_free_path_along_best_axis_1e-16_ohm_m2": 9.1, "resistivity_times_mean_free_path_along_worst_axis_1e-16_ohm_m2": 10.5}, "ground_state": {"method": "r²SCAN", "program": "dft", "energy_above_hull_meV_per_atom": 84, "magnetic_order": "none"}, "notes_on_the_results": {"notes": ["The plasma frequency is 4.45 eV along b, 4.38 along a and 4.28 along c, with a root mean square of 4.37. On their own k-mesh, these sums have 1.48 states per eV and atom at the Fermi level.", "The resistivity times λ is 9.10 × 10⁻¹⁶ Ω m² along a, 9.42 along c and 10.5 along b, with a harmonic mean of 9.64.", "The remaining notes are on the crystal's structure and ground state.", "Another structure of this formula, one built by analogy with a form of ScHf₅, in space group P-62m, lies 71 meV per atom below the crystal."]}, "run_times": {"this_property": ["r²SCAN single point with band energies (6 atoms, 288 k-points, bands at 100 k-points): 17 s on 4 vCPUs (Intel Xeon).", "r²SCAN single point with band energies, 4 runs (6 atoms, 288 k-points): from 8 s (bands at 320 k-points) to 18 s (bands at 638 k-points) on 16 vCPUs (Intel Xeon), summing to 48 s.", "BoltzTraP2, band interpolation and Boltzmann transport, 3 runs (6 atoms, 11 bands): from 4 s (100 irreducible k-points) to 5 s (638 irreducible k-points) on 4 vCPUs (Intel Xeon), summing to 13 s.", "Together these used 15 vCPU-minutes."]}}